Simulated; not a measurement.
{"formula": "CuCrO2", "space_group": "R-3m", "property": "surface energy and band edges", "of": {"face": "(1 1 -2 0)", "termination": "CuCrO2, with CuCrO2 at 1.50 Å beneath it as cut"}, "method": {"name": "r²SCAN+U (U = 1 eV on Cr) on a slab, with HSE06 for the band edges that are marked so", "program": "dft", "known_error": "Magnets with a gap are untested, and on ten faces of other crystals ionisation energies were on average 0.8 eV too low in r²SCAN and 0.4 eV off in HSE06, and up to 1.7 and 1.1 too low. No slab in those tests had a U."}, "notes": ["The slab was started in the crystal's magnetic order, and no other was tried at the face.", "The band edges are the crystal's own, and leave out the face's states in the gap.", "The moments are sizes, for each element's outermost atoms, however deep those lie. Each is within a sphere whose radius is about 0.4 of its atom's shortest bond, so a change in that bond at the face changes the value by that alone.", "The cut breaks 13.7 Cr–O (1.99 Å) bonds per nm², for the two new faces together.", "With a U, the d or f electrons at a face may have several states, and no other was sought.", "The slab is bare and stoichiometric. A learned potential (PET-OMat) chose its cut and starting positions, from which r²SCAN+U relaxed it, with its middle held. A reconstruction may have been missed.", "The remaining notes are on the crystal's structure and ground state.", "In our tests on oxides, the gap in r²SCAN with a U missed measured ones by 0.5 eV on average, and was about as often too wide as too narrow.", "r²SCAN+U can choose the wrong magnetic order, or give one to a crystal that really has none."], "caution": "The crystal's structure or ground state is in some doubt; see the notes after the results.", "structure": {"cell": {"a": 2.972, "c": 17.095}, "sites": [["Cu", "3a", 0, 0, 0], ["Cr", "3b", 0, 0, 0.5], ["O", "6c", 0, 0, 0.1074]], "relaxed_in": "r²SCAN+U (U = 1 eV on Cr)", "starting_structure": "a measured one from the Crystallography Open Database", "slab": {"atoms": 48, "thickness_A": 17.9, "surface_cell": {"a": 5.12, "b": 5.94, "gamma": 73.6}}}, "values": {"surface_energy_J_per_m2": 1.59, "ionisation_energy_eV": 4.64, "electron_affinity_eV": 2.62, "ionisation_energy_hse06_eV": 5.28, "electron_affinity_hse06_eV": 2.02, "gap_at_face_eV": 1.25, "empty_surface_states_below_conduction_bottom_eV": 0.78, "tensile_surface_stress_averaged_over_directions_N_per_m": 0.5, "outer_atoms_move_out_from_slab_middle_A": {"Cu": -0.18, "Cr": -0.15, "O": -0.04}, "moment_within_spheres_of_topmost_atoms_μB": {"Cr": 2.35}, "their_moment_within_spheres_in_the_crystal_μB": {"Cr": 2.44}}, "ground_state": {"method": "r²SCAN+U", "program": "dft", "energy_above_hull_meV_per_atom": 0, "magnetic_order": "antiferromagnetic"}, "notes_on_the_results": {"notes": ["The remaining notes are on the crystal's structure and ground state.", "In its magnetic order, a distortion strains the crystal by up to 0.7%, which is averaged out in the structure that is given."]}, "run_times": {"this_property": ["The learned potential PET-OMat, first guess at the structure, which DFT may not use (8 atoms): 7 s on 4 vCPUs (Intel Xeon).", "The learned potential PET-OMat, screening and relaxations of candidate slabs, 3 runs (at most 96 atoms): from 30 s (1 face) to 2.6 min (12 faces) on 16 vCPUs, summing to 4.9 min.", "r²SCAN+U relaxation in a fixed cell, 6 runs (spin-polarised, cell with vacuum): from 23 s (24 atoms, 18 k-points, 4 steps) to 6.3 min (144 atoms, 6 k-points, 4 steps) on 16 vCPUs (AMD EPYC), summing to 12 min.", "r²SCAN+U single point, 9 runs (spin-polarised): from 26 s (24 atoms, 28 k-points, cell with vacuum) to 4.8 min (144 atoms, 6 k-points, cell with vacuum) on 16 vCPUs (AMD EPYC), summing to 14 min.", "r²SCAN+U single point, 6 runs (spin-polarised): from 8 s (8 atoms, 140 k-points) to 39 s (32 atoms, 9 k-points, cell with vacuum) on 4 vCPUs (AMD EPYC), summing to 2.0 min.", "r²SCAN+U single point (72 atoms, 80 k-points, spin-polarised, cell with vacuum): 5.0 min on 32 vCPUs (AMD EPYC).", "r²SCAN+U single point with band energies, 3 runs (spin-polarised, cell with vacuum): from 96 s (48 atoms, 16 k-points, bands at 38 k-points) to 14 min (144 atoms, 6 k-points, bands at 17 k-points) on 16 vCPUs (AMD EPYC), summing to 18 min.", "r²SCAN+U single point with band energies (8 atoms, 80 k-points, bands at 1 k-point, spin-polarised): 7 s on 4 vCPUs (AMD EPYC).", "HSE06 single point with band energies, 2 runs (8 atoms, 80 k-points, spin-polarised): 12 s (bands at 2 k-points) and 28 s (bands at 7 k-points) on 16 vCPUs (AMD EPYC).", "HSE06 single point, 2 runs (spin-polarised, cell with vacuum): 7.8 min (24 atoms, 15 k-points) and 19 min (32 atoms, 9 k-points) on 16 vCPUs (AMD EPYC).", "HSE06 single point (96 atoms, 4 k-points, spin-polarised, cell with vacuum): 4.9 h on 32 vCPUs (Intel Xeon).", "Together these used 178 vCPU-hours.", "These runs were for 4 cuts of its faces together."]}}